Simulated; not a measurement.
{"formula": "TeSe2", "space_group": "P2_1", "property": "band gap under pressure", "method": {"name": "r²SCAN+rVV10, from cells of slightly less and more volume with the shape and atoms relaxed, at 0 K", "program": "dft", "known_error": "In our tests of r²SCAN on nine mostly stiff crystals without moments, the gap's dE/d ln V was on average 1.0 eV from the measured one and its dE/dP 7 meV per GPa, though a soft crystal's error per GPa can be many times that."}, "notes": ["Its molecules, chains or layers are only weakly bound to one another, so the modulus, and any slope per GPa, is rough.", "The slopes leave out spin–orbit coupling, which can change them.", "The remaining notes are on the crystal's structure and ground state.", "Without spin–orbit coupling, a narrow gap in r²SCAN+rVV10 of a compound of Sb, Te, Hg or Tl can be too wide as well as too narrow."], "values": {"gap_slope_with_pressure_meV_per_GPa": -252, "gap_slope_with_log_volume_eV": 3.85, "least_direct_gap_slope_with_log_volume_eV": 2.34, "hydrostatic_bulk_modulus_GPa": 15.3}, "structure": {"cell": {"a": 5.245, "b": 4.15, "c": 8.799, "beta": 102.66}, "sites": [["Te", "2a", 0.0989, 0, 0.2296], ["Se", "2a", 0.2839, 0.8975, 0.8781], ["Se", "2a", 0.489, 0.391, 0.331]], "relaxed_in": "r²SCAN+rVV10", "starting_structure": "a calculated one from the Alexandria database"}, "ground_state": {"method": "r²SCAN+rVV10", "program": "dft", "energy_above_hull_meV_per_atom": 28, "band_gap_eV": 0.93, "band_gap_with_spin_orbit_eV": 0.85, "magnetic_order": "none"}, "notes_on_the_results": {"notes": ["With 2% less and more volume (steps of 0.02 in ln V), and the shape and atoms relaxed, the pressure changes by +0.33 and −0.28 GPa, which is a bulk modulus of 15.3 GPa. Each 1% of volume changes a by 0.03%, b by 0.45% and c by 0.51%, and the angles too.", "The r²SCAN+rVV10 gap changes by −78 meV when squeezed and by +77 meV when stretched, so dE/d ln V is 3.85 eV and dE/dP is −251.8 meV per GPa.", "The least direct gap changes by −48 meV when squeezed and by +46 meV when stretched, so its dE/d ln V is 2.34 eV and its dE/dP is −153.2 meV per GPa.", "The remaining notes are on the crystal's structure and ground state.", "The crystal lies 28 meV per atom above another structure of this formula, one from the Materials Project in space group C2."]}, "run_times": {"this_property": ["r²SCAN+rVV10 relaxation in a fixed cell, 7 runs (6 atoms, 210 k-points): from 10 s (1 step) to 26 s (5 steps) on 16 vCPUs, summing to 2.3 min.", "r²SCAN+rVV10 single point with band energies, 3 runs (6 atoms): from 13 s (48 k-points, bands at 41 k-points) to 21 s (120 k-points, bands at 77 k-points) on 4 vCPUs (AMD EPYC), summing to 51 s.", "Together these used 41 vCPU-minutes."]}}